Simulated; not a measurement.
{"formula": "BaNiC2", "space_group": "Amm2", "property": "Seebeck coefficient against doping and temperature", "of": {"carriers": "holes"}, "method": {"name": "Boltzmann equation at a constant relaxation time, on r²SCAN's bands with spin–orbit coupling", "program": "The DFT code and BoltzTraP2 26.3.1", "known_error": "In our tests on 18 doped crystals with gaps under 1 eV in r²SCAN, it missed 76 measured coefficients by 24 μV/K in the median, and nine in ten by under 100."}, "notes": ["BoltzTraP2 interpolated the bands from 581 k-points that symmetry leaves distinct, and misses further points near the edges by about 1 meV.", "Each mass is that of one parabolic band with as many holes and the same conductivity or Seebeck coefficient. Those are of the holes alone, and count the undoped crystal's own among them.", "The values without an axis are for grains of all orientations side by side.", "While one sign of carrier conducts, the coefficient depends on how the relaxation time changes with energy, and not on its length. The second set of values has scattering in proportion to the density of states, which in doped crystals missed measurements by more, nearly always falling short, and sometimes had the wrong sign.", "Doping only moves the Fermi level in the static crystal's bands, which is crude at 10²¹ per cm³. Phonon drag and polarons are left out, and whether the crystal can be so doped or so heated isn't calculated.", "The remaining notes are on the crystal's structure and ground state.", "In an intermetallic compound, boride, carbide or silicide of a transition metal, the gap in r²SCAN can be too wide as well as too narrow."], "caution": "Some of these results are doubtful; see the notes after them.", "values": {"net_doping_per_cm3": [1e+18, 1e+19, 1e+20, 1e+21], "seebeck_coefficient_microvolt_per_K": {"300 K": [538, 359, 180, 77], "600 K": [-59, 122, 280, 137], "900 K": [-77, -52, 148, 181]}, "seebeck_coefficient_with_scattering_by_density_of_states_microvolt_per_K": {"300 K": [479, 290, 112, 26], "600 K": [98, 202, 194, 65], "900 K": [3, 22, 140, 104]}, "seebeck_coefficient_by_axis_microvolt_per_K": {"a": {"300 K": [493, 342, 163, 48], "600 K": [-343, -201, 215, 80], "900 K": [-326, -318, -172, 92]}, "b": {"300 K": [525, 358, 177, 86], "600 K": [-196, -8, 283, 158], "900 K": [-162, -139, 88, 212]}, "c": {"300 K": [552, 363, 184, 78], "600 K": [184, 298, 289, 136], "900 K": [129, 149, 257, 178]}}, "conductivity_over_relaxation_time_1e18_per_ohm_m_s": {"300 K": [0.022, 0.21, 2.1, 16], "600 K": [0.39, 0.42, 1.8, 15], "900 K": [2.2, 2.2, 2.6, 14]}, "conductivity_over_relaxation_time_by_axis_1e18_per_ohm_m_s": {"a": {"300 K": [0.0086, 0.082, 0.74, 4.5], "600 K": [0.28, 0.23, 0.56, 3.5], "900 K": [1.6, 1.5, 1.1, 2.8]}, "b": {"300 K": [0.015, 0.14, 1.3, 11], "600 K": [0.36, 0.34, 1.2, 11], "900 K": [2.2, 2.1, 2.1, 11]}, "c": {"300 K": [0.043, 0.42, 4.1, 34], "600 K": [0.53, 0.68, 3.6, 32], "900 K": [2.9, 2.9, 4.5, 29]}}, "undoped_seebeck_coefficient_microvolt_per_K": {"300 K": -77, "600 K": -81, "900 K": -79}, "undoped_seebeck_coefficient_with_scattering_by_density_of_states_microvolt_per_K": {"300 K": 290, "600 K": 83, "900 K": 1}, "undoped_seebeck_coefficient_by_axis_microvolt_per_K": {"a": {"300 K": -450, "600 K": -355, "900 K": -327}, "b": {"300 K": -298, "600 K": -215, "900 K": -164}, "c": {"300 K": 275, "600 K": 167, "900 K": 127}}, "undoped_conductivity_over_relaxation_time_1e18_per_ohm_m_s": {"300 K": 0.0045, "600 K": 0.39, "900 K": 2.2}, "undoped_conductivity_over_relaxation_time_by_axis_1e18_per_ohm_m_s": {"a": {"300 K": 0.0033, "600 K": 0.28, "900 K": 1.6}, "b": {"300 K": 0.0041, "600 K": 0.37, "900 K": 2.2}, "c": {"300 K": 0.006, "600 K": 0.51, "900 K": 2.9}}, "undoped_carriers_of_each_sign_per_cm3": {"300 K": 1e+17, "600 K": 9.6e+18, "900 K": 5.9e+19}, "fermi_level_below_the_valence_band_top_eV": {"300 K": [-0.1, -0.04, 0.03, 0.17], "600 K": [-0.15, -0.12, -0.02, 0.14], "900 K": [-0.15, -0.14, -0.09, 0.11]}, "conductivity_mass_in_electron_masses": {"300 K": [1.3, 1.3, 1.4, 1.7], "600 K": [1.6, 1.6, 1.6, 1.8], "900 K": [1.8, 1.8, 1.8, 2.0]}, "seebeck_mass_in_electron_masses": {"300 K": [1.6, 1.6, 1.7, 2.7], "600 K": [2.1, 2.1, 2.2, 2.7], "900 K": [2.5, 2.5, 2.5, 2.8]}, "highest_power_factor_over_relaxation_time_1e10_W_per_m_K2_s": {"300 K": 9.7, "600 K": 29, "900 K": 47}, "doping_at_that_power_factor_per_cm3": {"300 K": 1e+21, "600 K": 1e+21, "900 K": 1e+21}, "seebeck_coefficient_at_that_power_factor_microvolt_per_K": {"300 K": 77, "600 K": 137, "900 K": 181}, "with_a_coefficient_of_at_least_100_microvolt_per_K": {"highest_power_factor_over_relaxation_time_1e10_W_per_m_K2_s": {"300 K": 8.9}, "doping_at_that_power_factor_per_cm3": {"300 K": 5e+20}, "seebeck_coefficient_at_that_power_factor_microvolt_per_K": {"300 K": 101}}, "gap_of_these_bands_eV": 0.35}, "structure": {"cell": {"a": 4.395, "b": 4.628, "c": 6.192}, "sites": [["Ba", "2a", 0, 0, 0], ["Ni", "2b", 0.5, 0, 0.3761], ["C", "4e", 0.5, 0.1431, 0.6822]], "relaxed_in": "r²SCAN", "starting_structure": "a calculated one from the Alexandria database"}, "ground_state": {"method": "r²SCAN", "program": "dft", "energy_above_hull_meV_per_atom": 51, "magnetic_order": "none"}, "notes_on_the_results": {"notes": ["The undoped crystal's own electrons and holes change the coefficient by 10 μV/K or more up to 10¹⁸ per cm³ at 300 K, up to 10²⁰ at 600 K and up to 10²⁰ at 900 K, and the second set's often at heavier doping and lower temperature too. Those values, of which some even have their sign reversed, hang on the gap, and on giving electrons and holes the same relaxation time. r²SCAN usually makes a gap too narrow. HSE06 gives these bands a gap of 0.77 eV.", "The bands have a gap of 0.35 eV, against a gap of 0.42 eV without spin–orbit coupling.", "Within 0.3 eV of their top, the valence bands have maxima at a point near k = (0.5, 0.12, 0) (2 valleys, in one spin–orbit branch). Here k is in the reciprocal axes of the conventional cell. Valleys with a barrier of under 15 meV between them count as one. Where the coupling parts the spins, a valley that is named for a point may lie beside it.", "The undoped values hang on the gap, and the coefficient above all on the assumption that electrons and holes have the same relaxation time. At 300, 600 and 900 K the two sets disagree even in its sign, so the bands alone don't settle it.", "The highest power factor is sought among the dopings of 10¹⁷ to 10²¹ per cm³ that give the coefficient the carriers' own sign, and leave the Fermi level within 0.5 eV of the gap. At 300, 600 and 900 K it is still rising at one of those limits. At 300 K its coefficient is under 100 μV/K in size, so the carriers' own conduction of heat would leave a poor thermoelectric.", "The remaining notes are on the crystal's structure and ground state.", "Another structure of this formula, one from our own calculations in space group P4/nmm, lies 22 meV per atom below the crystal."]}, "run_times": {"this_property": ["r²SCAN+SOC single point with band energies, 3 runs (4 atoms, 320 k-points): from 9 s (bands at 108 k-points) to 12 s (bands at 220 k-points) on 16 vCPUs (AMD EPYC), summing to 31 s.", "BoltzTraP2, band interpolation and Boltzmann transport (4 atoms, 10 bands, 581 irreducible k-points): 13 s on 4 vCPUs (Intel Xeon).", "BoltzTraP2, band interpolation and search for valleys (4 atoms, 10 bands, 581 irreducible k-points): 6 s on 4 vCPUs (Intel Xeon).", "Together these used 9.5 vCPU-minutes."]}}